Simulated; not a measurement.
{"formula": "ZrTiCSe", "space_group": "P6_3mc", "property": "plasma frequency and Fermi velocity", "method": {"name": "r²SCAN", "program": "The DFT code and BoltzTraP2 26.3.1", "known_error": "In our tests on 28 metals, its plasma frequencies missed the measured ones by 13% in the median and were mostly too high, most of all in the magnets Fe and FeSn, at 1.7 and 2.6 times the measured."}, "notes": ["BoltzTraP2 interpolated the bands from 2168 irreducible k-points. The sums over the Fermi surface are at 300 K, without spin–orbit coupling. The plasma frequency is Drude's, unscreened. All electrons are taken to have one mean free path λ, which isn't calculated. Correlations that make electrons heavier are left out."], "structure": {"cell": {"a": 3.381, "c": 12.1}, "sites": [["Zr", "2b", "1/3", "2/3", 0], ["Ti", "2b", "1/3", "2/3", 0.311], ["C", "2a", 0, 0, 0.3972], ["Se", "2b", "1/3", "2/3", 0.6632]], "relaxed_in": "r²SCAN", "starting_structure": "a calculated one from the Open Quantum Materials Database"}, "values": {"plasma_frequency_eV": 2.71, "rms_fermi_velocity_1e5_m_per_s": 4.16, "resistivity_times_mean_free_path_1e-16_ohm_m2": 32.4, "lowest_plasma_frequency_eV": 2.17, "highest_plasma_frequency_eV": 2.93, "resistivity_times_mean_free_path_along_best_axis_1e-16_ohm_m2": 27.0, "resistivity_times_mean_free_path_along_worst_axis_1e-16_ohm_m2": 53.5}, "ground_state": {"method": "r²SCAN", "program": "dft", "energy_above_hull_meV_per_atom": 28, "magnetic_order": "none"}, "notes_on_the_results": {"notes": ["The plasma frequency is 2.93 eV in the ab plane and 2.17 along c, with a root mean square of 2.71. On their own k-mesh, these sums have 0.24 states per eV and atom at the Fermi level.", "The resistivity times λ is 27.0 × 10⁻¹⁶ Ω m² in the ab plane and 53.5 along c, with a harmonic mean of 32.4."]}, "run_times": {"this_property": ["r²SCAN single point with band energies, 2 runs (8 atoms, 576 k-points): 21 s (bands at 72 k-points) and 29 s (bands at 160 k-points) on 4 vCPUs (AMD EPYC).", "r²SCAN single point with band energies, 7 runs (8 atoms, 576 k-points): from 13 s (bands at 375 k-points) to 45 s (bands at 2,168 k-points) on 16 vCPUs (AMD EPYC), summing to 2.5 min.", "BoltzTraP2, band interpolation and Boltzmann transport, 5 runs (8 atoms, 5 bands): from 5 s (72 irreducible k-points) to 64 s (2,168 irreducible k-points) on 4 vCPUs (AMD EPYC), summing to 95 s.", "Together these used 50 vCPU-minutes."]}}